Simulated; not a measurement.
{"formula": "La4YN5", "space_group": "I4", "property": "infrared spectrum", "method": {"name": "r²SCAN, from the harmonic vibrations at Γ and the Born charges", "program": "dft", "known_error": "In our tests of r²SCAN on 200 measured infrared and Raman lines of 41 crystals, half of the frequencies were within 1.6% and nine in ten within 7%, soft ones worst, but no intensity was compared with a measurement."}, "notes": ["By symmetry, the optical modes are 6B, seen in Raman spectra alone; and 7A + 7E, seen in both Raman and infrared spectra.", "Only a few kinds of bond are examined in naming a mode's motion, so it may also stretch others.", "The lines are at their harmonic, transverse frequencies. Stability away from Γ wasn't calculated. Intensities are areas, averaged over directions and for a mole of the formula as it's written. A relative one has the largest as 100, and is null where symmetry forbids the line. Brackets give the direction of the field that is absorbed. Only the main shares of the kinetic energy are given."], "caution": "Some of these results are doubtful; see the notes after them.", "values": {"infrared_active_lines": 14, "strongest_line_cm-1": 24, "its_intensity_km_per_mol": 14246, "total_intensity_km_per_mol": 21180, "highest_polar_longitudinal_frequency_cm-1": 506, "lines": [{"frequency_cm-1": 24, "symmetry": "E (⊥ c)", "relative_intensity": 100, "raman_active": true, "kinetic_energy": "N 83%, La 16%"}, {"frequency_cm-1": 109, "symmetry": "B", "relative_intensity": null, "raman_active": true, "kinetic_energy": "La 98%"}, {"frequency_cm-1": 112, "symmetry": "A (∥ c)", "relative_intensity": 0, "raman_active": true, "kinetic_energy": "La 99%"}, {"frequency_cm-1": 127, "symmetry": "E (⊥ c)", "relative_intensity": 8, "raman_active": true, "kinetic_energy": "La 63%, Y 30%"}, {"frequency_cm-1": 139, "symmetry": "B", "relative_intensity": null, "raman_active": true, "kinetic_energy": "La 99%"}, {"frequency_cm-1": 144, "symmetry": "E (⊥ c)", "relative_intensity": 0, "raman_active": true, "kinetic_energy": "La 99%"}, {"frequency_cm-1": 162, "symmetry": "B", "relative_intensity": null, "raman_active": true, "kinetic_energy": "La 90%"}, {"frequency_cm-1": 168, "symmetry": "A (∥ c)", "relative_intensity": 0, "raman_active": true, "kinetic_energy": "La 83%"}, {"frequency_cm-1": 176, "symmetry": "E (⊥ c)", "relative_intensity": 2, "raman_active": true, "kinetic_energy": "Y 45%, La 40%"}, {"frequency_cm-1": 177, "symmetry": "A (∥ c)", "relative_intensity": 3, "raman_active": true, "kinetic_energy": "Y 56%, La 34%"}, {"frequency_cm-1": 224, "symmetry": "B", "relative_intensity": null, "raman_active": true, "kinetic_energy": "N 88%"}, {"frequency_cm-1": 255, "symmetry": "E (⊥ c)", "relative_intensity": 0, "raman_active": true, "kinetic_energy": "N 92%"}, {"frequency_cm-1": 261, "symmetry": "A (∥ c)", "relative_intensity": 0, "raman_active": true, "kinetic_energy": "N 98%"}, {"frequency_cm-1": 272, "symmetry": "A (∥ c)", "relative_intensity": 30, "raman_active": true, "kinetic_energy": "N 80%, Y 18%"}, {"frequency_cm-1": 276, "symmetry": "B", "relative_intensity": null, "raman_active": true, "kinetic_energy": "N 99%"}, {"frequency_cm-1": 313, "symmetry": "E (⊥ c)", "relative_intensity": 3, "raman_active": true, "kinetic_energy": "N 93%"}, {"frequency_cm-1": 333, "symmetry": "A (∥ c)", "relative_intensity": 2, "raman_active": true, "kinetic_energy": "N 99%", "motion": "stretches Y–N"}, {"frequency_cm-1": 414, "symmetry": "E (⊥ c)", "relative_intensity": 1, "raman_active": true, "kinetic_energy": "N 98%"}, {"frequency_cm-1": 420, "symmetry": "A (∥ c)", "relative_intensity": 0, "raman_active": true, "kinetic_energy": "N 99%", "motion": "stretches Y–N"}, {"frequency_cm-1": 422, "symmetry": "B", "relative_intensity": null, "raman_active": true, "kinetic_energy": "N 100%"}]}, "structure": {"cell": {"a": 8.135, "c": 5.432}, "sites": [["La", "8c", 0.1026, 0.2982, 0], ["Y", "2a", 0, 0, 0.4945], ["N", "2a", 0, 0, 0.0728], ["N", "8c", 0.0954, 0.2893, 0.5419]], "relaxed_in": "r²SCAN", "starting_structure": "a calculated one from the Alexandria database"}, "ground_state": {"method": "r²SCAN", "program": "dft", "energy_above_hull_meV_per_atom": 31, "magnetic_order": "none"}, "notes_on_the_results": {"notes": ["The Born charges, as means over directions and each element's atoms, are 4.41 for La, 3.61 for Y and −4.25 for N.", "The polar mode at 24 cm⁻¹ is so soft that a small error in the forces would move it far.", "The lowest vibration at Γ, at 24 cm⁻¹, is too near zero to tell whether the crystal would distort.", "The remaining notes are on the crystal's structure and ground state.", "At its size, the gap in r²SCAN is typically 20 to 40% too narrow, by our tests, and can be under half the real one."]}, "run_times": {"this_property": ["r²SCAN DFPT Γ-point phonons, permittivity and Born charges with their ground state (10 atoms, 256 k-points, further k-points of its own for the field's response): 2.0 min on 16 vCPUs (Intel Xeon).", "r²SCAN DFPT Γ-point phonons with their ground state (10 atoms, 864 k-points): 2.1 min on 16 vCPUs (Intel Xeon).", "Together these used 65 vCPU-minutes."]}}